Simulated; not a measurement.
{"material": "amorphous H₄₉C₄₀B₁₁ at 1.324 g/cm³", "nominal_atomic_percent": {"B": 11.0, "C": 40.0, "H": 49.0}, "how_its_cells_were_made": "Learned potentials (NEPs) cooled 6 melts of about 153 atoms (starting temperature 3300 to 3800 K) at 7.1 to 33 K/ps, at the stated density. Of several coolings of each, the amorphous one of lowest energy was annealed by the learned potential PET-MAD. The amorphous ones were 5 from NEP89. VASP, in r²SCAN+rVV10 without spin, then relaxed each glass's atoms at 0 K. Springs hindered gas molecules from forming while it was hot. The density is an input. So fast a quench leaves far more dangling bonds than a real film has, and the composition may really crystallise or unmix.", "remarks": ["Some of these results are doubtful; see the notes after them."], "cell": "Number 1 of 5. One cell's values scatter about the glass's.", "atoms_in_the_cell": {"B": 17, "C": 61, "H": 75}, "structure": {"method": "A learned potential's quench, last relaxed in r²SCAN+rVV10 by our DFT code.", "cubic_cell_side_angstrom": 10.755, "positions_angstrom": {"B": [[6.42, 4.39, 9.53], [4.98, 3.51, 3.94], [3.4, 8.64, 2.12], [3.5, 1.8, 8.56], [8.22, 2.79, 10.61], [8.15, 0.13, 8.0], [3.62, 9.88, 7.99], [7.18, 7.3, 4.85], [10.74, 9.44, 6.75], [0.51, 3.12, 7.4], [10.09, 2.81, 3.41], [1.96, 6.59, 1.5], [10.01, 7.03, 7.57], [4.96, 3.69, 10.6], [0.93, 3.22, 5.12], [5.1, 5.46, 7.76], [3.99, 5.75, 9.15]], "C": [[5.74, 0.69, 8.35], [1.47, 8.96, 6.43], [3.31, 4.76, 2.46], [4.69, 4.55, 2.92], [10.01, 3.91, 7.2], [1.08, 8.98, 0.79], [9.35, 6.16, 6.4], [9.12, 0.57, 6.85], [6.3, 3.0, 4.69], [6.81, 6.93, 6.35], [5.18, 0.98, 3.88], [7.35, 6.12, 3.81], [10.59, 2.1, 4.69], [7.89, 5.98, 6.91], [5.7, 5.78, 9.22], [3.26, 7.19, 8.91], [2.14, 4.25, 3.14], [8.37, 1.26, 2.54], [5.58, 3.07, 9.24], [5.45, 6.19, 6.43], [4.29, 3.15, 8.54], [6.4, 9.89, 0.08], [0.7, 5.8, 1.83], [3.25, 5.76, 1.52], [3.91, 4.47, 8.02], [0.17, 4.62, 5.06], [3.93, 8.18, 3.53], [9.5, 2.62, 0.79], [4.13, 8.46, 8.63], [2.26, 3.42, 4.25], [4.3, 0.53, 8.31], [5.74, 9.64, 1.22], [0.83, 4.79, 2.74], [10.4, 4.38, 3.58], [6.65, 10.65, 7.69], [1.95, 8.18, 1.76], [8.33, 0.34, 9.57], [0.07, 6.39, 8.74], [10.16, 0.01, 6.18], [6.03, 1.53, 5.02], [2.36, 1.99, 10.73], [3.54, 2.82, 4.57], [4.78, 5.23, 10.46], [1.06, 2.88, 8.83], [5.47, 5.55, 2.19], [4.19, 2.05, 3.52], [6.59, 6.22, 2.55], [4.23, 9.68, 1.27], [2.68, 9.91, 6.7], [9.74, 8.56, 7.61], [9.29, 2.18, 2.23], [7.55, 1.64, 9.82], [4.64, 6.05, 1.01], [7.53, 8.77, 4.44], [10.01, 4.85, 6.21], [2.04, 1.78, 9.22], [7.74, 4.27, 10.34], [1.34, 0.44, 9.1], [0.03, 0.61, 4.91], [6.32, 1.79, 9.2], [7.86, 9.91, 10.52]], "H": [[6.22, 6.71, 9.44], [0.86, 5.72, 8.41], [3.68, 2.46, 5.59], [0.84, 5.49, 5.02], [7.89, 8.9, 3.41], [10.45, 6.22, 1.71], [3.46, 9.71, 5.94], [1.48, 8.96, 10.54], [4.88, 8.21, 7.87], [9.57, 5.01, 3.28], [7.66, 0.88, 1.81], [3.68, 2.01, 2.56], [4.67, 0.05, 4.15], [4.92, 3.05, 0.84], [9.36, 6.73, 5.46], [3.54, 8.94, 4.23], [5.02, 8.17, 3.65], [8.45, 9.97, 0.69], [9.7, 2.43, 5.26], [0.06, 8.58, 0.74], [9.36, 4.05, 8.05], [7.87, 6.03, 8.01], [1.38, 2.92, 6.46], [2.63, 7.39, 9.79], [5.79, 0.77, 3.0], [8.78, 1.55, 6.49], [8.57, 4.79, 9.84], [1.09, 0.37, 4.89], [6.27, 9.43, 2.14], [1.47, 1.8, 0.59], [6.78, 7.83, 6.97], [2.67, 3.02, 0.17], [6.69, 9.45, 4.6], [5.47, 1.46, 5.95], [10.08, 3.55, 0.78], [8.26, 0.89, 3.55], [6.9, 7.02, 1.88], [2.4, 0.19, 6.49], [3.07, 4.48, 7.33], [3.83, 9.83, 0.27], [3.93, 10.59, 1.83], [1.42, 8.16, 2.73], [0.49, 7.14, 9.41], [1.68, 7.97, 6.84], [8.14, 8.97, 10.04], [10.36, 0.04, 4.07], [6.26, 9.98, 6.93], [4.83, 7.11, 0.8], [1.01, 10.03, 1.09], [8.41, 6.25, 3.55], [4.74, 8.65, 9.52], [9.93, 8.93, 8.64], [1.41, 8.8, 5.34], [8.31, 9.16, 5.11], [2.56, 7.03, 8.1], [2.03, 10.36, 9.3], [7.17, 3.08, 4.02], [9.38, 0.52, 9.83], [3.53, 7.23, 3.87], [10.17, 5.77, 9.36], [10.17, 1.86, 0.36], [0.9, 0.31, 8.11], [7.24, 5.14, 4.28], [7.6, 4.95, 6.68], [0.19, 2.86, 9.49], [6.94, 0.94, 5.17], [1.53, 3.85, 9.06], [6.56, 3.55, 5.6], [5.38, 5.46, 5.62], [7.67, 4.83, 0.54], [0.54, 0.35, 9.83], [5.77, 10.1, 9.99], [3.15, 1.32, 0.31], [8.71, 8.83, 7.34], [4.62, 6.88, 6.23]]}}, "density": {"method": "It's an input.", "g_per_cm3": 1.32}, "pressure": {"method": "The static pressure at that density, in r²SCAN+rVV10 by our DFT code.", "known_error": "It was within 1.5 GPa of VASP's in 19 films. It depends on the quench, and isn't a prediction of a deposited film's stress.", "gpa": 0.1}, "thermal_conductivity": {"method": "Calculated by the harmonic theory of Allen and Feldman, in r²SCAN+rVV10 without spin, by our plane-wave PAW DFT code. That relaxed the cell's atoms again at its volume, to 0.003 eV/Å, and found its force constants by perturbation theory, at 500 eV and the k-point (¼, ¼, ¼). They were interpolated to 4×4×4 wavevectors, with the long-ranged forces of the Born charges. A mode's diffusivity sums its couplings to the others by the heat flux, and we gave that sum's delta function a Gaussian's standard deviation of 2.2 meV, which is four spacings of the lower half of the modes. The modes have Bose–Einstein statistics, and the structure is frozen at every temperature. Anharmonicity, the long free paths of sound waves, any electrons' heat and a film's interfaces are left out.", "known_error": "It failed its check, and can read far too low. For 17 films of silicon nitride, silicon and carbon at room temperature, it gave a median 0.7 of the measured value, and 0.4 to 1.0 for eight in ten. It told them apart no better than one constant does. Hydrogenated silicon came out at a third of the measured value, and a bulk diamond-like carbon at under a tenth. Three carbon films read 0.8 to 1.5 at room temperature, and 0.4 to 0.9 at 100 K.", "at_300_k_w_per_m_k": 0.545, "along_x_y_and_z_at_300_k_w_per_m_k": [0.588, 0.565, 0.483], "by_temperature_w_per_m_k": {"100 K": 0.258, "150 K": 0.353, "200 K": 0.43, "250 K": 0.493, "300 K": 0.545, "400 K": 0.625, "500 K": 0.679, "600 K": 0.717}}, "dielectric_response": {"method": "Perturbation theory in r²SCAN+rVV10 by our DFT code, on a shifted 2×2×2 mesh, with the ions' part from the harmonic modes at Γ. One soft mode can dominate that part in a cell.", "known_error": "These weren't checked against measurements, and defect levels in a quenched cell's gap can inflate them. In 16 cells the electronic constant was a median 7% above that of a method in VASP, and the static one 11%.", "electronic_dielectric_constant": 3.68, "static_dielectric_constant": 4.33, "mean_born_charges_e": {"B": 1.01, "C": -0.27, "H": -0.01}}, "notes_on_the_results": {"remarks": ["1 of the 6 melts ended with crystallites or stacked layers, and is left out.", "The cells together hold free molecules, which a real film might lose: 2 C2H6, 1 C3H6."]}, "run_times": ["r²SCAN+rVV10 relaxation, perturbation theory with a field and Allen–Feldman sums in our DFT code (153 atoms): 783 s on 16 vCPUs (AMD EPYC)."]}